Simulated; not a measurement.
{"series": "Responses to fields and strains: Wurtzites with 9 Ti on cation sites and 3 cation vacancies, in a cell of 48 formula units, stress-free", "what_changes": "the host", "about": "These values are gathered from the members' own records, and the series may have further members that aren't given here. A pair of members is compared in the methods that have both. The methods disagree on it if two put it in opposite orders, each by more than any stated margin, and it's otherwise too close to tell if one is within that margin. Signs are counted likewise. A percentage is null where the mean size is within the margin. Agreement between methods doesn't show that they're right.", "quantities": [{"quantity": "the wurtzite phase's static permittivity along c", "methods_and_checks": [{"for": ["GaN"], "about": "DFT, for one domain at 0 K, from structures that the learned potential PET-MAD proposed. Each functional has its own relaxations. Against measurements, the static permittivity of stress-free cells in r²SCAN+rVV10 had errors of +0 to +1% (2 values) in GaN."}, {"for": ["Al0.75Sc0.25N", "Al0.67Sc0.33N"], "about": "DFT, for one domain at 0 K, from structures that the learned potential PET-MAD proposed. Each functional has its own relaxations. Against measurements, the static permittivity of stress-free cells in r²SCAN+rVV10 had errors of −35 to +15% (9 values) in AlN and its alloys."}], "members": [{"member": "GaN", "r²SCAN+rVV10": 12.66, "r²SCAN": 12.7, "PBEsol": 13.4, "LDA": 12.97, "HSE06": 12.36}, {"member": "Al0.75Sc0.25N", "r²SCAN+rVV10": 21.51, "r²SCAN": 21.39, "HSE06": 21.18}, {"member": "Al0.67Sc0.33N", "r²SCAN+rVV10": 47.38, "r²SCAN": 34.76}], "agreement": {"margin": 0.05, "all methods": {"on_each_member's_sign": {"agree": 3, "disagree": 0}, "on_each_pair's_order": {"agree": 3, "disagree": 0}}, "r²SCAN against r²SCAN+rVV10": {"on_each_member's_sign": {"agree": 3, "disagree": 0}, "on_each_pair's_order": {"agree": 3, "disagree": 0}, "mean_difference": -4.23, "mean_absolute_difference_as_percent_of_the_mean_size": 15.7, "mean_absolute_difference_in_changes_between_members_as_percent_of_their_mean_size": 36.5}, "HSE06 against r²SCAN+rVV10": {"on_each_member's_sign": {"agree": 2, "disagree": 0}, "on_each_pair's_order": {"agree": 1, "disagree": 0}, "mean_difference": -0.315, "mean_absolute_difference_as_percent_of_the_mean_size": 1.8, "mean_absolute_difference_in_changes_between_members_as_percent_of_their_mean_size": 0.3}}}, {"quantity": "the wurtzite phase's e33, in C/m²", "methods_and_checks": [{"for": ["GaN"], "about": "DFT, for one domain at 0 K, from structures that the learned potential PET-MAD proposed. Each functional has its own relaxations. This quantity wasn't checked against measurements in GaN."}, {"for": ["Al0.75Sc0.25N", "Al0.67Sc0.33N"], "about": "DFT, for one domain at 0 K, from structures that the learned potential PET-MAD proposed. Each functional has its own relaxations. Against measurements, the constants e of stress-free cells in r²SCAN+rVV10 had errors of −13 to +24% (14 values) in AlN and its alloys."}], "members": [{"member": "GaN", "r²SCAN+rVV10": 1.08, "r²SCAN": 1.0, "PBEsol": 1.05, "LDA": 1.12, "HSE06": 1.02}, {"member": "Al0.75Sc0.25N", "r²SCAN+rVV10": 3.55, "r²SCAN": 3.34, "HSE06": 3.56}, {"member": "Al0.67Sc0.33N", "r²SCAN+rVV10": 6.35, "r²SCAN": 5.53}], "agreement": {"margin": 0.015, "all methods": {"on_each_member's_sign": {"agree": 3, "disagree": 0}, "on_each_pair's_order": {"agree": 3, "disagree": 0}}, "r²SCAN against r²SCAN+rVV10": {"on_each_member's_sign": {"agree": 3, "disagree": 0}, "on_each_pair's_order": {"agree": 3, "disagree": 0}, "mean_difference": -0.37, "mean_absolute_difference_as_percent_of_the_mean_size": 10.1, "mean_absolute_difference_in_changes_between_members_as_percent_of_their_mean_size": 14.0}, "HSE06 against r²SCAN+rVV10": {"on_each_member's_sign": {"agree": 2, "disagree": 0}, "on_each_pair's_order": {"agree": 1, "disagree": 0}, "mean_difference": -0.025, "mean_absolute_difference_as_percent_of_the_mean_size": 1.5, "mean_absolute_difference_in_changes_between_members_as_percent_of_their_mean_size": 2.8}}}, {"quantity": "the wurtzite phase's d33 with its plane clamped, in pm/V", "methods_and_checks": [{"for": ["GaN"], "about": "DFT, for one domain at 0 K, from structures that the learned potential PET-MAD proposed. Each functional has its own relaxations. This quantity wasn't checked against measurements in GaN."}, {"for": ["Al0.75Sc0.25N", "Al0.67Sc0.33N"], "about": "DFT, for one domain at 0 K, from structures that the learned potential PET-MAD proposed. Each functional has its own relaxations. Against measurements, the constants d of stress-free cells in r²SCAN+rVV10 had errors of −22 to +28% (9 values) in AlN and its alloys."}], "members": [{"member": "GaN", "r²SCAN+rVV10": 3.64, "r²SCAN": 3.39, "PBEsol": 3.76, "LDA": 3.78, "HSE06": 3.39}, {"member": "Al0.75Sc0.25N", "r²SCAN+rVV10": 25.85, "r²SCAN": 24.57, "HSE06": 27.11}, {"member": "Al0.67Sc0.33N", "r²SCAN+rVV10": 52.51, "r²SCAN": 48.45}], "agreement": {"margin": 0.05, "all methods": {"on_each_member's_sign": {"agree": 3, "disagree": 0}, "on_each_pair's_order": {"agree": 3, "disagree": 0}}, "r²SCAN against r²SCAN+rVV10": {"on_each_member's_sign": {"agree": 3, "disagree": 0}, "on_each_pair's_order": {"agree": 3, "disagree": 0}, "mean_difference": -1.86, "mean_absolute_difference_as_percent_of_the_mean_size": 6.8, "mean_absolute_difference_in_changes_between_members_as_percent_of_their_mean_size": 7.8}, "HSE06 against r²SCAN+rVV10": {"on_each_member's_sign": {"agree": 2, "disagree": 0}, "on_each_pair's_order": {"agree": 1, "disagree": 0}, "mean_difference": 0.505, "mean_absolute_difference_as_percent_of_the_mean_size": 5.1, "mean_absolute_difference_in_changes_between_members_as_percent_of_their_mean_size": 6.8}}}, {"quantity": "the wurtzite phase's thickness coupling kt², in %", "methods_and_checks": [{"for": ["GaN"], "about": "DFT, for one domain at 0 K, from structures that the learned potential PET-MAD proposed. Each functional has its own relaxations. This quantity wasn't checked against measurements in GaN."}, {"for": ["Al0.75Sc0.25N", "Al0.67Sc0.33N"], "about": "DFT, for one domain at 0 K, from structures that the learned potential PET-MAD proposed. Each functional has its own relaxations. Against measurements, the coupling of stress-free cells in r²SCAN+rVV10 had errors of −4 to +94% (7 values) in AlN and its alloys."}], "members": [{"member": "GaN", "r²SCAN+rVV10": 3.4, "r²SCAN": 2.9, "PBEsol": 3.2, "LDA": 3.5, "HSE06": 3.1}, {"member": "Al0.75Sc0.25N", "r²SCAN+rVV10": 32.5, "r²SCAN": 30.3, "HSE06": 34.0}, {"member": "Al0.67Sc0.33N", "r²SCAN+rVV10": 44.3, "r²SCAN": 46.5}], "agreement": {"margin": 0.15, "all methods": {"on_each_member's_sign": {"agree": 3, "disagree": 0}, "on_each_pair's_order": {"agree": 3, "disagree": 0}}, "r²SCAN against r²SCAN+rVV10": {"on_each_member's_sign": {"agree": 3, "disagree": 0}, "on_each_pair's_order": {"agree": 3, "disagree": 0}, "mean_difference": -0.167, "mean_absolute_difference_as_percent_of_the_mean_size": 6.1, "mean_absolute_difference_in_changes_between_members_as_percent_of_their_mean_size": 10.8}, "HSE06 against r²SCAN+rVV10": {"on_each_member's_sign": {"agree": 2, "disagree": 0}, "on_each_pair's_order": {"agree": 1, "disagree": 0}, "mean_difference": 0.6, "mean_absolute_difference_as_percent_of_the_mean_size": 5.0, "mean_absolute_difference_in_changes_between_members_as_percent_of_their_mean_size": 6.2}}}, {"quantity": "the wurtzite phase's C33, in GPa", "methods_and_checks": [{"for": ["GaN"], "about": "DFT, for one domain at 0 K, from structures that the learned potential PET-MAD proposed. Each functional has its own relaxations. Against measurements, the stiffness of stress-free cells in r²SCAN+rVV10 had errors of −2 to +5% (5 values) in GaN."}, {"for": ["Al0.75Sc0.25N", "Al0.67Sc0.33N"], "about": "DFT, for one domain at 0 K, from structures that the learned potential PET-MAD proposed. Each functional has its own relaxations. Against measurements, the stiffness of stress-free cells in r²SCAN+rVV10 had errors of −16 to +14% (19 values) in AlN and its alloys."}], "members": [{"member": "GaN", "r²SCAN+rVV10": 297.0, "r²SCAN": 296.0, "PBEsol": 279.0, "LDA": 296.0, "HSE06": 300.0}, {"member": "Al0.75Sc0.25N", "r²SCAN+rVV10": 137.0, "r²SCAN": 136.0, "HSE06": 131.0}, {"member": "Al0.67Sc0.33N", "r²SCAN+rVV10": 121.0, "r²SCAN": 114.0}], "agreement": {"margin": 1.5, "all methods": {"on_each_member's_sign": {"agree": 3, "disagree": 0}, "on_each_pair's_order": {"agree": 3, "disagree": 0}}, "r²SCAN against r²SCAN+rVV10": {"on_each_member's_sign": {"agree": 3, "disagree": 0}, "on_each_pair's_order": {"agree": 3, "disagree": 0}, "mean_difference": -3.0, "mean_absolute_difference_as_percent_of_the_mean_size": 1.6, "mean_absolute_difference_in_changes_between_members_as_percent_of_their_mean_size": 3.4}, "HSE06 against r²SCAN+rVV10": {"on_each_member's_sign": {"agree": 2, "disagree": 0}, "on_each_pair's_order": {"agree": 1, "disagree": 0}, "mean_difference": -1.5, "mean_absolute_difference_as_percent_of_the_mean_size": 2.1, "mean_absolute_difference_in_changes_between_members_as_percent_of_their_mean_size": 5.6}}}]}